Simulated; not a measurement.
{"material": "Mo(110) on Pd₂Si(0001) (Fe₂P structure)", "family": "metal films on silicides and a germanide", "design": {"metal": "Mo(110)", "substrate": "Pd2Si(0001)"}, "interface": "Mo(110) on Pd₂Si(0001) (Fe₂P structure)", "metal_structure": "bcc", "model": "A clean film on a clean face, at 0 K. It is strained to a common cell with at least six of its atoms to a layer, and never to a smaller one or a multiple of that, even where the two lattices match, so it usually meets the face at many different sites. The work of adhesion is the work to part them, or twice the metal's surface energy if that is less. The contact angle follows from it by the Young–Dupré equation.", "method": "r²SCAN+rVV10 with PAW at 450 eV, in the DFT code. The learned potential PET-MAD searched for the face's reconstruction and the film's placing, and DFT relaxed the lowest that it found, with the ceramic's lower half held and the film's outer layers rigid. There is no dipole correction. Each material's crystal and surface energy, and an insulator's band edges, were calculated once beforehand, and aren't among this design's timed runs.", "check_against_measurements": {"summary": "No measurement of wetting was found for these crystals, so the values are unchecked. On insulating oxides and halides, the same method's changes were 0.73 J/m² off, against 0.84 for predicting none.", "properties": {}}, "known_limit": "The work to part is the strained film's, while the metal's surface energy is the unstrained one. The contact angle, the cap on the work of adhesion and any interface energy therefore mix the two, and may be biased where the strain changes the film's area by over 5%, as it does in this cell. The size of that bias wasn't calculated.", "work_of_adhesion_J_per_m2": 3.66, "work_to_part_J_per_m2": 3.66, "work_to_part_before_sides_relax_J_per_m2": 4.03, "work_to_part_by_PET_MAD_J_per_m2": 3.17, "given_back_as_sides_relax_J_per_m2": {"film": 0.09, "ceramic": 0.27}, "contact_angle_degrees": 85, "metal_surface_energy_J_per_m2": 3.37, "ceramic_surface_energy_mean_of_both_faces_J_per_m2": 1.91, "first_layer_above_highest_ceramic_atom_angstrom": 2.04, "first_layer_to_nearest_ceramic_atom": {"Mo–Pd": {"least_angstrom": 2.59, "mean_angstrom": 2.73, "film_atoms": 11, "film_atoms_near_the_least": 10, "near_means_within_angstrom": 0.35}, "Mo–Si": {"least_angstrom": 2.54, "mean_angstrom": 3.2, "film_atoms": 11, "film_atoms_near_the_least": 5, "near_means_within_angstrom": 0.35}}, "in_the_top_angstrom_of_a_cell_of_the_bare_face": "1 Si and 3 Pd", "area_angstrom2": 72.3, "film_principal_strains": [0.0014, -0.0609], "angle_as_laid_between_film_shortest_in_plane_bond_and_face_shortest_repeat_degrees": 10.9, "k_mesh": [4, 2, 1], "crystals": ["Pd₂Si is indexed in P-62m, with a = 6.460 Å, c = 3.479 Å, as DFT relaxed it. It started from the Crystallography Open Database's entry 9017376, which PET-MAD relaxed first."], "structure_relaxed_by_PET_MAD": {"cell_angstrom": [[-3.23, 5.595, 0.0], [-9.69, -5.595, 0.0], [0.0, 0.0, 28.83]], "elements": ["Pd", "Pd", "Pd", "Pd", "Pd", "Pd", "Si", "Si", "Si", "Si", "Pd", "Pd", "Pd", "Pd", "Pd", "Pd", "Si", "Si", "Pd", "Pd", "Pd", "Pd", "Pd", "Pd", "Si", "Si", "Si", "Si", "Pd", "Pd", "Pd", "Pd", "Pd", "Pd", "Si", "Si", "Pd", "Pd", "Pd", "Pd", "Pd", "Pd", "Si", "Si", "Si", "Si", "Pd", "Pd", "Pd", "Pd", "Pd", "Pd", "Si", "Si", "Mo", "Mo", "Mo", "Mo", "Mo", "Mo", "Mo", "Mo", "Mo", "Mo", "Mo", "Mo", "Mo", "Mo", "Mo", "Mo", "Mo", "Mo", "Mo", "Mo", "Mo", "Mo", "Mo", "Mo", "Mo", "Mo", "Mo", "Mo", "Mo", "Mo", "Mo", "Mo", "Mo", "Mo", "Mo", "Mo", "Mo", "Mo", "Mo", "Mo", "Mo", "Mo", "Mo", "Mo"], "positions_angstrom": [[-1.777, 0.001, 5.5], [-8.237, 0.001, 5.5], [-5.573, 1.537, 5.502], [-8.803, -4.058, 5.502], [-2.344, 4.056, 5.5], [-5.574, -1.539, 5.5], [-6.461, 3.729, 5.772], [-9.691, -1.866, 5.772], [-3.232, 1.864, 5.774], [-6.462, -3.73, 5.774], [-3.946, -0.002, 7.216], [-10.407, -0.002, 7.216], [-4.488, 3.417, 7.216], [-7.719, -2.178, 7.216], [-1.259, 2.177, 7.217], [-7.719, 2.177, 7.217], [-3.231, 5.594, 7.144], [-6.461, -0.001, 7.144], [-1.71, -0.0, 8.963], [-8.17, 0.0, 8.963], [-5.605, 1.481, 8.963], [-8.835, -4.114, 8.963], [-2.375, 4.114, 8.963], [-5.605, -1.481, 8.963], [-3.23, -1.865, 8.963], [-9.69, -1.865, 8.963], [-3.23, 1.865, 8.963], [-6.46, -3.73, 8.963], [-3.938, 0.003, 10.697], [-10.309, 0.007, 10.788], [-4.579, 3.368, 10.721], [-7.767, -2.177, 10.748], [-1.245, 2.263, 10.674], [-7.731, 2.12, 10.788], [0.022, 0.041, 10.679], [-6.5, -0.023, 10.778], [-1.703, 0.069, 12.337], [-8.123, -0.13, 12.776], [-5.592, 1.366, 12.571], [-8.873, -4.063, 12.467], [-12.143, -1.446, 12.344], [-5.563, -1.515, 12.455], [-6.396, 3.697, 12.488], [-9.773, -1.864, 12.59], [-3.301, 1.888, 12.425], [-6.372, -3.851, 12.476], [-3.721, -0.094, 14.2], [-10.638, -0.161, 14.243], [-4.475, 3.563, 14.138], [-7.349, -2.654, 14.285], [-1.612, 2.229, 14.192], [-7.526, 2.3, 14.241], [-3.385, 5.846, 14.268], [-6.292, -0.327, 14.492], [-2.639, -2.001, 16.484], [-4.692, -0.434, 16.635], [-5.593, -2.951, 16.57], [-6.713, 1.117, 16.608], [-7.594, -1.385, 16.649], [-8.511, -4.021, 16.457], [-9.58, 0.141, 16.599], [-10.423, -2.41, 16.549], [-11.415, -5.116, 16.405], [-12.57, -1.004, 16.413], [-3.773, 2.068, 16.422], [-1.117, -1.478, 18.766], [-3.162, 0.064, 18.779], [-4.059, -2.465, 18.839], [-5.218, 1.614, 18.821], [-6.128, -0.939, 18.871], [-7.032, -3.482, 18.809], [-8.182, 0.612, 18.858], [-9.08, -1.975, 18.814], [-9.939, -4.542, 18.748], [-11.122, -0.432, 18.805], [-11.99, -3.005, 18.708], [-2.599, -1.964, 21.108], [-4.654, -0.438, 21.108], [-5.535, -2.982, 21.108], [-6.71, 1.087, 21.108], [-7.591, -1.456, 21.108], [-8.472, -3.999, 21.108], [-9.646, 0.07, 21.108], [-10.527, -2.473, 21.108], [-11.408, -5.016, 21.108], [-12.583, -0.947, 21.108], [-3.773, 2.105, 21.108], [-1.13, -1.456, 23.33], [-3.186, 0.07, 23.33], [-4.067, -2.473, 23.33], [-5.242, 1.596, 23.33], [-6.122, -0.947, 23.33], [-7.004, -3.49, 23.33], [-8.178, 0.579, 23.33], [-9.059, -1.964, 23.33], [-9.94, -4.507, 23.33], [-11.114, -0.438, 23.33], [-11.996, -2.982, 23.33]]}, "structure_relaxed_by_DFT": {"cell_angstrom": [[-3.23, 5.595, 0.0], [-9.69, -5.595, 0.0], [0.0, 0.0, 28.83]], "elements": ["Pd", "Pd", "Pd", "Pd", "Pd", "Pd", "Si", "Si", "Si", "Si", "Pd", "Pd", "Pd", "Pd", "Pd", "Pd", "Si", "Si", "Pd", "Pd", "Pd", "Pd", "Pd", "Pd", "Si", "Si", "Si", "Si", "Pd", "Pd", "Pd", "Pd", "Pd", "Pd", "Si", "Si", "Pd", "Pd", "Pd", "Pd", "Pd", "Pd", "Si", "Si", "Si", "Si", "Pd", "Pd", "Pd", "Pd", "Pd", "Pd", "Si", "Si", "Mo", "Mo", "Mo", "Mo", "Mo", "Mo", "Mo", "Mo", "Mo", "Mo", "Mo", "Mo", "Mo", "Mo", "Mo", "Mo", "Mo", "Mo", "Mo", "Mo", "Mo", "Mo", "Mo", "Mo", "Mo", "Mo", "Mo", "Mo", "Mo", "Mo", "Mo", "Mo", "Mo", "Mo", "Mo", "Mo", "Mo", "Mo", "Mo", "Mo", "Mo", "Mo", "Mo", "Mo"], "positions_angstrom": [[-1.777, 0.001, 5.5], [-8.237, 0.001, 5.5], [-5.573, 1.537, 5.502], [-8.803, -4.058, 5.502], [-2.344, 4.056, 5.5], [-5.574, -1.539, 5.5], [-6.461, 3.729, 5.772], [-9.691, -1.866, 5.772], [-3.232, 1.864, 5.774], [-6.462, -3.73, 5.774], [-3.946, -0.002, 7.216], [-10.407, -0.002, 7.216], [-4.488, 3.417, 7.216], [-7.719, -2.178, 7.216], [-1.259, 2.177, 7.217], [-7.719, 2.177, 7.217], [-3.231, 5.594, 7.144], [-6.461, -0.001, 7.144], [-1.71, 0.0, 8.963], [-8.17, 0.0, 8.963], [-5.605, 1.481, 8.963], [-8.835, -4.114, 8.963], [-2.375, 4.114, 8.963], [-5.605, -1.481, 8.963], [-3.23, -1.865, 8.963], [-9.69, -1.865, 8.963], [-3.23, 1.865, 8.963], [-6.46, -3.73, 8.963], [-3.935, 0.001, 10.676], [-10.331, 0.02, 10.762], [-4.589, 3.38, 10.71], [-7.745, -2.2, 10.709], [-1.239, 2.268, 10.658], [-7.727, 2.114, 10.783], [0.018, 0.052, 10.676], [-6.494, -0.027, 10.764], [-1.706, 0.064, 12.321], [-8.123, -0.166, 12.713], [-5.569, 1.365, 12.552], [-8.891, -4.036, 12.458], [-12.146, -1.437, 12.33], [-5.558, -1.514, 12.418], [-6.396, 3.684, 12.478], [-9.794, -1.858, 12.592], [-3.292, 1.892, 12.342], [-6.381, -3.866, 12.417], [-3.723, -0.123, 14.174], [-10.637, -0.074, 14.182], [-4.47, 3.557, 14.135], [-7.28, -2.687, 14.277], [-1.669, 2.204, 14.149], [-7.595, 2.213, 14.14], [-3.405, 5.845, 14.251], [-6.274, -0.326, 14.434], [-2.647, -1.996, 16.442], [-4.682, -0.443, 16.595], [-5.561, -2.936, 16.483], [-6.732, 1.112, 16.533], [-7.597, -1.382, 16.599], [-8.485, -4.0, 16.425], [-9.592, 0.124, 16.541], [-10.431, -2.432, 16.463], [-11.425, -5.083, 16.394], [-12.543, -0.993, 16.399], [-3.769, 2.071, 16.366], [-1.117, -1.469, 18.701], [-3.173, 0.068, 18.736], [-4.06, -2.463, 18.777], [-5.227, 1.616, 18.743], [-6.132, -0.943, 18.794], [-7.019, -3.476, 18.752], [-8.176, 0.626, 18.779], [-9.069, -1.964, 18.767], [-9.935, -4.515, 18.712], [-11.098, -0.432, 18.725], [-11.986, -2.998, 18.677], [-2.596, -1.958, 21.017], [-4.651, -0.433, 21.017], [-5.532, -2.976, 21.017], [-6.707, 1.093, 21.017], [-7.588, -1.45, 21.017], [-8.468, -3.993, 21.017], [-9.643, 0.076, 21.017], [-10.524, -2.467, 21.017], [-11.405, -5.01, 21.017], [-12.58, -0.941, 21.017], [-3.77, 2.11, 21.017], [-1.127, -1.45, 23.24], [-3.183, 0.076, 23.24], [-4.064, -2.467, 23.24], [-5.238, 1.602, 23.24], [-6.119, -0.941, 23.24], [-7.0, -3.484, 23.24], [-8.175, 0.584, 23.24], [-9.056, -1.959, 23.24], [-9.937, -4.502, 23.24], [-11.111, -0.433, 23.24], [-11.992, -2.976, 23.24]]}, "notes_on_the_results": {"warnings": ["The ceramic's top, from which the height is taken, is at its highest Si, and 0.26 Å above the bare face's. Of the atoms in its outer 1 Å, 1 of 2 Si has risen by 0.26 Å and 3 of 6 Pd have risen by 0.11 to 0.21 Å. The rest have kept their heights within 0.1 Å."]}, "run_times": ["search of a film's placings with PET-MAD (98 atoms): 107 s on 16 vCPUs (AMD EPYC).", "r²SCAN+rVV10 relaxation of a slab, 5 runs (44 to 98 atoms): 112 to 603 s each on 16 vCPUs (AMD EPYC, Intel Xeon)."]}